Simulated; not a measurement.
{"formula": "KZn4(BO3)3", "space_group": "P2/c", "property": "an insulator's quasiparticle gap, as photoemission measures it", "method": {"name": "G₀W₀, starting from the crystal as relaxed in r²SCAN", "program": "dft", "settings": {"start": "HSE06"}, "as_run": ["G₀W₀ from HSE06, by the DFT code, on the structure that r²SCAN relaxed in the DFT code, with the screening's full dependence on frequency and without spin–orbit coupling or phonons. G₀W₀'s gap includes the effect of the self-energy's off-diagonal terms."], "by_quantity": ["band gap, least direct gap: G₀W₀ from HSE06"], "in_general": "One step of many-body perturbation theory corrects a starting functional's band edges for screened exchange and correlation. Excitons, phonons and spin–orbit coupling, which usually lower absorption edges, are left out. Started from r²SCAN it averaged 0.1 eV above 24 simple solids' measured gaps, and started from HSE06 0.3, scattering by 0.2. Those tests extrapolated the basis, where this calculation takes the DFT code's correction for it, and their errors needn't hold where compact d or f levels form a band edge. None of these tests had the self-energy's off-diagonal terms. The DFT code calculates the quasiparticle levels. Our own scripts extrapolate them in k-points, apply the DFT code's correction for the incomplete basis and the effect of its off-diagonal terms, interpolate the corrections onto the crystal's denser bands, and for heavy atoms may estimate spin–orbit coupling from its effect in r²SCAN."}, "caution": "Some of these results are doubtful; see the notes after them.", "values": {"band_gap_by_G₀W₀_from_HSE06_in_eV": 6.64, "least_direct_gap_by_G₀W₀_from_HSE06_in_eV": 6.7, "excess_of_the_least_direct_gap_over_the_band_gap_by_G₀W₀_from_HSE06_in_eV": 0.05}, "structure": {"cell": {"a": 6.891, "b": 4.99, "c": 12.508, "beta": 92.81}, "sites": [["K", "2e", 0, 0.2012, 0.25], ["Zn", "4g", 0.208, 0.337, 0.5601], ["Zn", "4g", 0.4881, 0.1515, 0.1231], ["B", "2f", 0.5, 0.6557, 0.25], ["B", "4g", 0.1868, 0.1507, 0.9502], ["O", "2f", 0.5, 0.3793, 0.25], ["O", "4g", 0.039, 0.2497, 0.8882], ["O", "4g", 0.2576, 0.1091, 0.4337], ["O", "4g", 0.2742, 0.2943, 0.0347], ["O", "4g", 0.4072, 0.2066, 0.6674]], "relaxed_in": "r²SCAN", "starting_structure": "a measured one from the Crystallography Open Database"}, "notes_on_the_results": {"notes": ["G₀W₀ from HSE06, by the DFT code, on the structure that r²SCAN relaxed in the DFT code, with the screening's full dependence on frequency and without spin–orbit coupling or phonons. G₀W₀'s gap includes the effect of the self-energy's off-diagonal terms.", "Band gap by G₀W₀: 6.64 eV, indirect, from the zone-boundary point k = (0.5, 0.5, 0) to Γ. The least direct gap is 6.70 eV, at Γ. Other k-points, in another valley or along a flat band, lie so near an edge in energy that whether the gap is direct is too close to tell. Taken at face value, the valence band is about as high at the zone-boundary point k = (0.5, 0.5, −0.5) as at the zone-boundary point k = (0.5, 0.5, 0). In r²SCAN the valence-band top is at the zone-boundary point k = (0.5, 0.5, −0.5), where G₀W₀'s band is too near its own top to tell which is higher. Here k is in the reciprocal axes of the conventional cell.", "In HSE06, G₀W₀'s two edge states lie 4.75 eV apart. With bare exact exchange in place of HSE06's exchange and correlation they would lie 13.5 eV apart, so screening and the bands' mixing together take back 6.9 eV. The quasiparticles' weights Z are 0.81 at the top and 0.87 at the bottom.", "Convergence: 16 k-points, with the screening and the empty bands cut off at 100 eV, give an unconverged 5.98 eV between the two states that form the edges once the basis is corrected, but before the bands mix. Extrapolating the mesh, from 8 and 16 points, changes that by −0.01 eV. The DFT code's own correction for the incomplete basis, taken from two further runs on that finer mesh, one without it and one with it and with the program's own choice of bands and screening cutoff, changes it by +0.68 eV. The self-energy's off-diagonal terms, which let the bands mix, are from one more run on that mesh, and change the gap by −0.01 eV. The numerical error is about ±0.27 eV, mostly from the basis. That error's share from the basis isn't measured for this crystal, but is taken as 40% of the correction, and at least 0.25 eV. That of the mixing isn't estimated, and is left out.", "Where HSE06 mixes Zn's filled 3d levels into the valence top, the off-diagonal terms can undo part of that and raise the top, though no second code has checked by how much. The weights Z, the gaps between the same states and any remark on the bands' order are for the states before they mix. The compact d levels of Zn converge very slowly with the basis in GW, so where they form a band edge, the gap rests on the DFT code's correction for that basis, and may be off by a few tenths of an eV. But its accuracy isn't established for Zn, where the error may be larger. Spin–orbit coupling changes r²SCAN's gap by under 0.02 eV.", "The self-energy's off-diagonal terms, which G₀W₀ usually leaves out, are included here. They change its band gap by −0.01 eV, and that figure may be off by an amount that isn't measured for this crystal."], "on_the_method": {"caveats": ["Where HSE06 mixes Zn's filled 3d levels into the valence top, the off-diagonal terms can undo part of that and raise the top, though no second code has checked by how much. The weights Z, the gaps between the same states and any remark on the bands' order are for the states before they mix. The compact d levels of Zn converge very slowly with the basis in GW, so where they form a band edge, the gap rests on the DFT code's correction for that basis, and may be off by a few tenths of an eV. But its accuracy isn't established for Zn, where the error may be larger.", "The self-energy's off-diagonal terms, which G₀W₀ usually leaves out, are included here. They change its band gap by −0.01 eV, and that figure may be off by an amount that isn't measured for this crystal.", "The numerical error is about ±0.27 eV, mostly from the basis. That error's share from the basis isn't measured for this crystal, but is taken as 40% of the correction, and at least 0.25 eV. That of the mixing isn't estimated, and is left out."], "uncertainty_of_the_calculation": {"band gap": "0.27 eV"}}}, "run_times": {"this_calculation": ["G₀W₀@HSE06 quasiparticle energies with their ground state (34 atoms, 8 k-points, 1,096 bands, 100 eV screening cutoff): 47 s on 16 vCPUs (AMD EPYC).", "G₀W₀@HSE06 quasiparticle energies with their ground state (34 atoms, 16 k-points, 1,096 bands, 100 eV screening cutoff): 2.5 min on 60 vCPUs (AMD EPYC).", "G₀W₀@HSE06 quasiparticle energies without the basis correction, with their ground state (34 atoms, 16 k-points, 1,096 bands, 100 eV screening cutoff): 5.9 min on 4 vCPUs (Intel Xeon).", "G₀W₀@HSE06 quasiparticle energies with the basis correction, with their ground state (34 atoms, 16 k-points, 672 bands, 100 eV screening cutoff): 4.7 min on 4 vCPUs (Intel Xeon).", "G₀W₀@HSE06 quasiparticle energies with the basis correction and off-diagonal terms, with their ground state (34 atoms, 16 k-points, 672 bands, 100 eV screening cutoff): 6.0 min on 4 vCPUs (Intel Xeon).", "r²SCAN single point with band energies (34 atoms, 24 k-points, bands at 6 k-points): 5 s on 16 vCPUs (AMD EPYC).", "r²SCAN+SOC single point with band energies (34 atoms, 24 k-points, with a search for the band edges over many further k-points): 95 s on 16 vCPUs (Intel Xeon).", "Together these used 4.3 vCPU-hours."]}}